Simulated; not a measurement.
{"formula": "Li2HfI6", "space_group": "R-3", "property": "electric field gradients and quadrupole couplings", "method": {"name": "r²SCAN+rVV10", "program": "dft", "known_error": "In our tests on 74 crystals, 83 quadrupole couplings of various elements lay typically 10% from the measured ones, and within 25% four times in five, though small ones can be far off."}, "notes": ["The gradients are for atoms at rest. Vzz is the tensor's principal value of largest size. A coupling is the size of eQVzz/h, for the isotope's tabulated quadrupole moment Q (Stone, IAEA, INDC(NDS)-0833, 2021).", "Spin–orbit coupling is left out, which can move the gradients at and beside Hf and I. In our tests it moved some heavy elements' by next to nothing, and Bi's in Bi₂Se₃ by over half.", "The remaining notes are on the crystal's structure and ground state.", "The gap of a halide in r²SCAN+rVV10 is typically 25 to 35% too narrow, by our tests.", "With spin–orbit coupling a gap in r²SCAN+rVV10 is usually too narrow, so it needn't be nearer the real one than the gap without."], "structure": {"cell": {"a": 7.196, "c": 20.359}, "sites": [["Li", "6c", 0, 0, 0.3327], ["Hf", "3a", 0, 0, 0], ["I", "18f", 0.0019, 0.3223, 0.0818]], "relaxed_in": "r²SCAN+rVV10", "starting_structure": "a calculated one, made by putting other elements into a structure from the Materials Project or the Crystallography Open Database and relaxing it with the learned potential PET-OMat"}, "values": {"sites": {"Li": {"Vzz_1e21_V_per_m2": -0.007, "asymmetry": 0.0, "isotope": "7Li", "quadrupole_coupling_size_MHz": 0.0068, "highest_NQR_line_MHz": 0.0034}, "Hf": {"Vzz_1e21_V_per_m2": -1.18, "asymmetry": 0.0, "isotope": "177Hf", "quadrupole_coupling_size_MHz": 96.1, "highest_NQR_line_MHz": 20.6}, "I": {"Vzz_1e21_V_per_m2": 20.1, "asymmetry": 0.04, "Vzz_axis": "towards a neighbouring Hf", "isotope": "127I", "quadrupole_coupling_size_MHz": 334, "highest_NQR_line_MHz": 100}}}, "ground_state": {"method": "r²SCAN+rVV10", "program": "dft", "energy_above_hull_meV_per_atom": 0, "magnetic_order": "none"}, "notes_on_the_results": {"notes": ["Among the atoms of I, Vzz lies along 3 different directions.", "By Löwdin's projections, I's p orbital along the axis of Vzz holds 1.69 electrons, and the two across it 1.85 each on average. These counts move charge from anions to cations, so they compare only between sites with like neighbours, and to about 0.03 electron. In our tests an imbalance of under 0.2 electron followed the gradient poorly."]}, "run_times": {"this_property": ["r²SCAN+rVV10 single point with electric field gradients (9 atoms, 162 k-points): 47 s on 4 vCPUs (Intel Xeon).", "r²SCAN+rVV10 single point (9 atoms, 162 k-points): 52 s on 4 vCPUs (Intel Xeon).", "Together these used 6.6 vCPU-minutes."]}}